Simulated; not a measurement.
{"formula": "RhPd3B2", "space_group": "C2/m", "property": "orbital make-up of the electronic states", "method": {"name": "r²SCAN, with Löwdin's projections of the states", "program": "our DFT code", "known_error": "In our tests on 61 crystals, our DFT code and VASP agreed within 0.05 eV on a centre and 1 point on a share nine times in ten, but another choice of orbitals often changes a share by 10 to 60% of itself, and typically moves a centre by 0.1 eV, or by 0.3 for an early metal's d and 0.7 for a metal's p."}, "notes": ["Our DFT code projects the states on free atoms' orbitals, made orthogonal by Löwdin's method, and our own script averages over energy, so counts and shares are approximate.", "A shell's centre is the mean energy of the middle 80% of its filled states, over all its element's atoms, and its marks are the means around their 10% and 90% points. Its count includes its share of the bonds, so a formally empty shell has one too.", "Energies are from the Fermi level, and states are counted down to −12 eV, or −17 for B 2p. A shell may have gaps between its marks, so its centre is a mean and needn't be a level. Weight in a distant band can pull a mark far out, and the centre too.", "Densities of states are of both spins, and are converged to about 5%, except beside narrow peaks and in dips. Those at the Fermi level are averaged over about 0.1 eV, so beside a steep edge they take in its tail.", "The rest of the states lies in shells that aren't named, such as most elements' outer s, or in no orbital, as between the atoms. Most metals' empty p shells aren't projected on, so their neighbours' counts and shares take in part of that weight."], "structure": {"cell": {"a": 12.411, "b": 3.25, "c": 8.366, "beta": 117.44}, "sites": [["Rh", "4i", 0.0733, 0, 0.1808], ["Pd", "4i", 0.1753, 0, 0.5462], ["Pd", "4i", 0.2886, 0, 0.9103], ["Pd", "4i", 0.4384, 0, 0.2924], ["B", "4i", 0.1108, 0, 0.9214], ["B", "4i", 0.3709, 0, 0.6486]], "relaxed_in": "r²SCAN", "starting_structure": "a calculated one from the Alexandria database"}, "values": {"filled_shells": {"Rh 4d": {"electrons_per_atom": 8.2, "centre_eV": -3.29, "lower_mark_eV": -6.3, "upper_mark_eV": -1.1}, "Pd 4d": {"electrons_per_atom": 9.2, "centre_eV": -3.49, "lower_mark_eV": -5.9, "upper_mark_eV": -1.5}, "B 2p": {"electrons_per_atom": 2.3, "centre_eV": -4.79, "lower_mark_eV": -6.4, "upper_mark_eV": -1.5}}, "states_at_the_fermi_level_per_eV_per_atom": 0.28, "mean_states_per_eV_per_atom_in_ranges_from_the_fermi_level": {"−1.5 to 0 eV": 0.52, "−0.3 to 0 eV": 0.24, "0 to 0.3 eV": 0.27, "0 to 1.5 eV": 0.24}, "shares_at_the_fermi_level_percent": {"Pd 4d": 39, "Rh 4d": 20, "B 2p": 15, "the rest": 26}, "states_at_the_fermi_level_per_eV_per_atom_of_its_element": {"Rh 4d": 0.33, "Pd 4d": 0.22, "B 2p": 0.13}}, "ground_state": {"method": "r²SCAN", "program": "our DFT code", "energy_above_hull_meV_per_atom": 38, "magnetic_order": "none"}, "notes_on_the_results": {"notes": ["Within 1.5 eV of the Fermi level the density of states, per eV and atom and averaged over about 0.1 eV, is highest (1.18) at the lower end of that range. Within 1.5 eV of the Fermi level it is lowest (0.21) at −0.25 eV."]}, "run_times": {"this_property": ["Our DFT code, r²SCAN single point with density of states (12 atoms, 12×12×12 k-mesh, 22×22×22 k-mesh for the density of states): 12 min on 16 vCPUs (Intel Xeon)."]}}